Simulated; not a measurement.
{"formula": "K3NaNp2S6", "space_group": "C2/m", "property": "magnetic ordering temperature, exchange couplings and magnons", "method": {"name": "r²SCAN linear response, with a classical Monte Carlo", "program": "The DFT code and UppASD 6.0.2", "known_error": "Our tests had too few crystals with such spins to give its error."}, "notes": ["These values belong to the calculated collinear order, which may well not be the real one, and another order would have others.", "The spins are turned slightly, with all the electrons free to relax, and the energy is mapped on E = −Σ J e·e over pairs of unit vectors, so a positive J favours parallel spins.", "The response is on a k-mesh of 36 points, with 252 empty bands and a smearing of 0.05 eV.", "The Curie–Weiss temperature is much rougher than an ordering temperature, and can have the wrong sign where couplings compete.", "With the same couplings, quantum spins S would have mean-field and Curie–Weiss temperatures (S + 1)/S times as large as these classical ones.", "The remaining notes are on the crystal's structure and ground state.", "A partly filled 5f shell has several states in r²SCAN, and a calculation can end in one that is up to 0.1 eV per atom above the lowest, with another gap and another ranking of the magnetic orders.", "The ground state's moments on neptunium are the spins alone, without the orbital moments that spin–orbit coupling brings. The real moments on neptunium, and their order, may be quite different, or they may vanish.", "r²SCAN puts the filled 5f levels of neptunium too high and the empty ones too low, so the real gap may be much wider than r²SCAN's.", "With spin–orbit coupling a gap in r²SCAN+rVV10 is usually too narrow, so it needn't be nearer the real one than the gap without.", "r²SCAN+rVV10 can choose the wrong magnetic order, or give one to a crystal that really has none."], "caution": "Some of these results are doubtful; see the notes after them.", "structure": {"cell": {"a": 7.074, "b": 12.248, "c": 7.592, "beta": 107.99}, "sites": [["K", "2a", 0, 0, 0], ["K", "4g", 0, 0.3431, 0], ["Na", "2d", 0, 0.5, 0.5], ["Np", "4h", 0, 0.1675, 0.5], ["S", "4i", 0.2115, 0, 0.7021], ["S", "8j", 0.2481, 0.3209, 0.7065]], "relaxed_in": "r²SCAN+rVV10", "starting_structure": "a calculated one from the Alexandria database"}, "values": {"neel_temperature_K": null}, "ground_state": {"method": "r²SCAN+rVV10", "program": "dft", "energy_above_hull_meV_per_atom": 0, "magnetic_order": "antiferromagnetic"}, "notes_on_the_results": {"notes": ["Because of the f moments of Np, none of the figures below is given as a value.", "In this calculation it is an insulator. Its spins are Np 2.99 μB, with what they induce around them. Spin–orbit coupling is left out, and the functional describes the f moments of Np badly, so what follows may be far from the truth.", "The chief couplings in meV, each with the first atom's number of such neighbours and how their spins lie: Np–Np +12.1 (2 at 4.07 Å, parallel), +9.7 (1 at 4.10 Å, opposed), −0.19 (2 at 7.07 Å, parallel), −0.10 (4 at 7.07 Å, opposed), +0.03 (4 at 8.63 Å, half opposed).", "All of one atom's couplings add up to: Np +14.6 meV. In such a sum each counts as positive where it favours this order. The model fades them out between 7 and 14 Å, and each sum is of the faded ones, though the chief couplings are given whole. In the model, parallel spins lie 9.4 meV per spin below this order, with the structure held.", "Cooled in UppASD, the model ends in another collinear order, 9.4 meV per spin below this order. That gain is 56.3% of the cooled state's energy. In that state the Np–Np pairs at 4.10 Å that are opposed in this order have a mean cosine of +1.00, and the Np–Np pairs at 7.07 Å that are opposed in this order have a mean cosine of +1.00.", "In a classical Monte Carlo (UppASD) the cooled state orders at 54 K, against 129 K in mean field. That state isn't the collinear order that was calculated. Couplings from small turns may not hold so far from the calculated order, so they suggest only that turning some spins would lower it. In one direction its order has next to no stiffness, since its layers or chains are hardly coupled or since couplings cancel, and a lone layer or chain of such spins never quite orders. So the Monte Carlo's figure is only an estimate: the temperature at which the order spreads across the finite sample that was simulated, or across one of its layers. Whether and where the real crystal orders would depend on its anisotropy and on quantum fluctuations, which are left out. The Curie–Weiss temperature is +129 K for these classical spins."]}, "run_times": {"this_property": ["r²SCAN single point (24 atoms, 30 k-points, spin-polarised, light settings): 38 s on 16 vCPUs (Intel Xeon).", "r²SCAN single point with exchange couplings (24 atoms, 36 k-points, spin-polarised): 10 min on 16 vCPUs (Intel Xeon).", "UppASD, classical Heisenberg Monte Carlo temperature scan with the model's ground state (4 spins and 128 couplings per cell, supercells of some thousands of spins): 64 s on 16 vCPUs (Intel Xeon).", "Together these used 3.2 vCPU-hours."]}}